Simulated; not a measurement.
{"formula": "Ba2SrBi2", "space_group": "Cmc2_1", "property": "dielectric response", "method": {"name": "r²SCAN perturbation theory for the field, and r²SCAN+rVV10 finite displacements for the vibrations, at 0 K", "program": "dft", "known_error": "In our tests against measurements, in r²SCAN, electronic permittivities of main-group and closed-shell compounds were typically 4% too high (65 crystals), and static ones under 20 were 4% off (85, mostly measured at room temperature)."}, "notes": ["In our tests on crystals that have gaps under 1.5 eV and no Pb or Bi, the electronic permittivity was up to 40% off.", "The indices and the reflectance, at normal incidence, hold well below the gap and above the vibrations, and the polarisability is by Clausius and Mossotti's relation. A single permittivity is a mean over directions, and the single index and the reflectance follow from the mean electronic permittivity. The principal indices are listed lowest first, and the birefringence is their spread.", "Tensors have x along a and y in the plane of a and b, and a Born tensor is that of the atom at its site's listed position, with a row for each direction of the field. An element's sites are numbered in the structure's order.", "The listed frequencies are harmonic, at Γ and transverse, with each degenerate set given once. Stability away from Γ wasn't calculated.", "The static permittivity is for a cell that keeps its shape, so it leaves out any part from a piezoelectric strain.", "The remaining notes are on the crystal's structure and ground state.", "Without spin–orbit coupling, the gap in r²SCAN+rVV10 of a compound of Pb, Bi or Po can be far wider than the real one, as it is in PbTe and Bi₂Te₃.", "With spin–orbit coupling a gap in r²SCAN+rVV10 is usually too narrow, so it needn't be nearer the real one than the gap without."], "caution": "Some of these results are doubtful; see the notes after them.", "structure": {"cell": {"a": 5.279, "b": 19.91, "c": 8.606}, "sites": [["Ba", "4a", 0, 0.0363, 0], ["Ba", "4a", 0, 0.2001, 0.3322], ["Sr", "4a", 0, 0.4014, 0.1591], ["Bi", "4a", 0, 0.1819, 0.7616], ["Bi", "4a", 0, 0.4365, 0.7822]], "relaxed_in": "r²SCAN+rVV10", "starting_structure": "a calculated one from the Alexandria database"}, "values": {"static_permittivity": 16.8, "electronic_permittivity": 8.63, "ionic_permittivity": 8.21, "refractive_index": 2.94, "principal_refractive_indices": [2.921, 2.941, 2.951], "birefringence": 0.03, "reflectance_below_the_gap": 0.242, "electronic_polarisability_Å3_per_formula_unit": 38.7, "static_permittivity_tensor": [[16.7, 0, 0], [0, 15.1, 0], [0, 0, 18.7]], "electronic_permittivity_tensor": [[8.71, 0, 0], [0, 8.53, 0], [0, 0, 8.65]], "born_charges_e": [{"site": "Ba1", "mean": 2.22, "tensor": [[2.56, 0, 0], [0, 1.73, -0.07], [0, -0.08, 2.37]]}, {"site": "Ba2", "mean": 2.51, "tensor": [[2.61, 0, 0], [0, 2.81, -0.27], [0, -0.26, 2.1]]}, {"site": "Sr", "mean": 1.57, "tensor": [[1.47, 0, 0], [0, 1.57, -0.01], [0, -0.09, 1.66]]}, {"site": "Bi1", "mean": -3.06, "tensor": [[-2.98, 0, 0], [0, -3.25, -0.09], [0, -0.09, -2.93]]}, {"site": "Bi2", "mean": -3.24, "tensor": [[-3.66, 0, 0], [0, -2.86, 0.39], [0, 0.12, -3.19]]}], "infrared_active_frequencies_cm-1": [35, 42, 44, 45, 49, 51, 61, 65, 67, 68, 72, 79, 81, 82, 84, 88, 92, 111, 117, 130, 132, 143], "permittivity_that_each_adds": [0.95, 0.0, 0.98, 0.66, 0.3, 0.0, 0.02, 0.0, 0.13, 0.02, 0.06, 1.38, 1.83, 1.05, 0.01, 0.21, 0.07, 0.19, 0.01, 0.14, 0.05, 0.15], "other_optical_frequencies_cm-1": [46, 51, 65, 70, 142], "highest_polar_longitudinal_frequency_cm-1": 148}, "ground_state": {"method": "r²SCAN+rVV10", "program": "dft", "energy_above_hull_meV_per_atom": 34, "magnetic_order": "none"}, "notes_on_the_results": {"notes": ["The least direct gap is only 1.10 eV in r²SCAN+rVV10, whose gaps are usually too narrow, and spin–orbit coupling is left out, so the electronic permittivity and the figures that follow from it may be far off.", "Of the 8.21 that the ions add to the mean permittivity, 1.83 comes from the vibration at 81 cm⁻¹ (kinetic energy 65% Ba and 33% Bi), 1.38 from that at 79 cm⁻¹ (59% Ba and 38% Bi) and 1.05 from that at 82 cm⁻¹ (68% Ba and 27% Bi). The lowest vibration that adds 0.1 or more is at 35 cm⁻¹ (65% Bi, 25% Ba and 10% Sr), and adds 0.95. The polar vibrations' mean frequency, weighted by what each adds and taken over inverse squares, is 57 cm⁻¹.", "The lowest optical vibration's kinetic energy is 65% Bi, 25% Ba and 10% Sr, and the highest one's 77% Sr and 21% Bi."]}, "run_times": {"this_property": ["r²SCAN+rVV10 finite-difference Γ-point phonons with their ground state (10 atoms, 48 k-points): 1.7 min on 16 vCPUs (AMD EPYC).", "r²SCAN DFPT permittivity and Born charges with their ground state (10 atoms, 48 k-points, 162-point k-mesh for the density and further k-points of its own for the field's response): 2.2 min on 16 vCPUs (AMD EPYC).", "Together these used 64 vCPU-minutes."]}}